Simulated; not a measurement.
{"formula": "ZnScInSe3", "space_group": "Cmcm", "property": "surface energy and band edges", "of": {"face": "(0 1 1)", "termination": "Zn, with 2 Se at 0.90 Å beneath it as cut"}, "method": {"name": "r²SCAN+rVV10 on a slab, with HSE06 for the band edges that are marked so", "program": "dft", "known_error": "In our tests on ten faces, ionisation energies were on average 0.4 eV off in HSE06 and 0.8 in r²SCAN, and up to 1.1 and 1.7 too low (MgO), and seven faces' affinities 0.3 and 0.4 eV off on average, and up to 0.9 and 1.2; the surface energy is untested."}, "notes": ["The cut isn't flat, but goes round some atoms.", "The cut breaks 8.7 In–Se (3.33 to 3.57 Å), 2.9 Sc–Se (2.76 Å) and 2.9 Zn–Se (2.41 Å) bonds per nm², for the two new faces together.", "The slab is bare and stoichiometric. A learned potential (PET-OMat) chose its cut and starting positions, from which r²SCAN+rVV10 relaxed it, with its middle held. A reconstruction may have been missed.", "The remaining notes are on the crystal's structure and ground state.", "The gap in r²SCAN+rVV10 is typically 20 to 30% too narrow, by our tests."], "values": {"surface_energy_J_per_m2": 0.5, "ionisation_energy_eV": 4.87, "electron_affinity_eV": 3.53, "ionisation_energy_hse06_eV": 4.97, "electron_affinity_hse06_eV": 3.22, "gap_at_face_eV": 1.34, "tensile_surface_stress_averaged_over_directions_N_per_m": 0.1, "outer_atoms_move_out_from_slab_middle_A": {"Zn": -0.26}}, "structure": {"cell": {"a": 3.919, "b": 14.25, "c": 10.356}, "sites": [["Zn", "4c", 0, 0.4607, 0.25], ["Sc", "4a", 0, 0, 0], ["In", "4c", 0, 0.7494, 0.25], ["Se", "4c", 0, 0.0669, 0.25], ["Se", "8f", 0, 0.3718, 0.0517]], "relaxed_in": "r²SCAN+rVV10", "starting_structure": "a calculated one from the Open Quantum Materials Database", "slab": {"atoms": 60, "thickness_A": 20.9, "surface_cell": {"a": 3.92, "b": 17.62, "gamma": 90.0}}}, "ground_state": {"method": "r²SCAN+rVV10", "program": "dft", "energy_above_hull_meV_per_atom": 64, "magnetic_order": "none"}, "run_times": {"this_property": ["The learned potential PET-OMat, first guess at the structure, which DFT may not use (12 atoms): 9 s on 4 vCPUs (AMD EPYC).", "The learned potential PET-OMat, screening and relaxations of candidate slabs, 3 runs (at most 128 atoms): from 62 s (1 face) to 4.8 min (14 faces) on 16 vCPUs (Intel Xeon), summing to 8.9 min.", "r²SCAN+rVV10 relaxation in a fixed cell, 6 runs (cell with vacuum): from 23 s (24 atoms, 10 k-points, 4 steps) to 8.9 min (144 atoms, 3 k-points, 10 steps) on 16 vCPUs (Intel Xeon), summing to 14 min.", "r²SCAN+rVV10 single point, 5 runs: from 21 s (12 atoms, 72 k-points) to 99 s (24 atoms, 12 k-points, cell with vacuum) on 4 vCPUs (Intel Xeon), summing to 3.8 min.", "r²SCAN+rVV10 single point, 13 runs: from 8 s (24 atoms, 24 k-points) to 10 min (72 atoms, 42 k-points, cell with vacuum) on 16 vCPUs, summing to 29 min.", "r²SCAN+rVV10 single point with band energies, 3 runs (cell with vacuum): from 55 s (36 atoms, 12 k-points, bands at 21 k-points) to 10 min (144 atoms, 3 k-points, bands at 11 k-points) on 16 vCPUs (Intel Xeon), summing to 13 min.", "r²SCAN+rVV10 single point with band energies, 2 runs (12 atoms, bands at 1 k-point): 10 s (24 k-points) and 26 s (81 k-points) on 4 vCPUs (Intel Xeon).", "HSE06 single point with band energies (12 atoms, 81 k-points, bands at 4 k-points): 66 s on 16 vCPUs (Intel Xeon).", "HSE06 single point, 3 runs (cell with vacuum): from 48 s (36 atoms, 4 k-points) to 6.4 min (96 atoms, 2 k-points) on 16 vCPUs, summing to 8.3 min.", "Together these used 20 vCPU-hours.", "These runs were for 5 cuts of its faces together."]}}